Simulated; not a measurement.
{"material": "amorphous Ba₂Nb₂O₇ on GaN", "family": "amorphous insulators on GaN and silicon carbide", "design": {"channel": "GaN", "host": "Ba", "guest": "Nb", "share": 0.5, "nitrogen": 0}, "what": "one periodic stack of amorphous Ba₂Nb₂O₇ and GaN(0001), with two interfaces", "formula": "Ba18Ga120Nb18H18N120O72", "method": "Quenched from the melt with the learned potential PET-MAD, and partly relaxed in r²SCAN with the channel's inner planes held. The barriers use this stack's line-up, HSE06 edges for the channel, and dielectric-dependent PBE0 edges for the vibrating glass. The channel is two mirrored halves, whose backs are capped with hydrogen and face each other across a gap.", "check_against_measurements": {"summary": "Barriers for holes were compared with 18 photoemission values from three groups, mostly of simple oxides on GaN. A change of insulator within one group's values was 0.63 eV off, against 1.03 eV for predicting no change, but among the metal oxides alone it was hardly better than predicting no change. Barriers for electrons failed the same check (1.6 eV off, no better than no change), and oxynitrides, the interface's own dipole and the other properties are unchecked.", "properties": {"barrier for holes": {"bar": "missed, with an error in a change of 0.63 eV, where 0.5 was allowed and predicting no change gives 1.03", "least_change_taken_as_resolved": "0.65 eV"}}, "failed": {"barrier for electrons": "an error in a change of 1.63 eV, against a bar of 0.50 and 1.60 for predicting no change"}}, "known_limit": "Against 12 measured cases on GaN and SiC, ten of this method's conduction edges were within about 0.8 eV, as often high as low. MgO's was about 3 eV too low, and that of an oxide of Al and Ti 1.5 eV too high. So a change in the barrier for electrons between insulators was no better than predicting none.", "caveats": ["By our own rule, a cell is partly crystallised if its cations' strongest Bragg peak is over half a perfect crystal's. Glassy ones have 0.15 to 0.4 of it, and some lie between.", "The hybrid's gaps of these glasses can miss those of real films by about 2 eV either way. Silica's is 9.9 eV against a measured 8.9 (Afanas'ev and Stesmans, 2000), and MgO's barriers on GaN are 2.3 eV for holes and 0.1 for electrons, against a measured 1.2 and 2.8 (Supardan and colleagues, 2019)."], "quench_ps": 13.8, "partly_crystallised": false, "strongest_bragg_peak_of_the_cations": 0.317, "barriers_ev": {"electrons": 1.49, "holes": 1.35}, "r2scan_gap_at_one_k_point_ev": 1.063, "largest_force_left_ev_angstrom": 0.198, "structure_from_learned_potential": {"lattice_angstrom": [[9.567, 5.524, 0.0], [-9.567, 5.524, 0.0], [0.0, 0.0, 50.875]], "sites_fractional": [["Ga", 0.0031, 0.5055, 0.5518], ["Ga", 0.1724, 0.8346, 0.5504], ["Ga", 0.9967, 0.9939, 0.5529], ["Ga", 0.1688, 0.3275, 0.5522], ["Ga", 0.3559, 0.6691, 0.5507], ["Ga", 0.3385, 0.1682, 0.5514], ["Ga", 0.4945, 0.5132, 0.5504], ["Ga", 0.6663, 0.8086, 0.5525], ["Ga", 0.5009, 0.9983, 0.5511], ["Ga", 0.669, 0.3399, 0.5495], ["Ga", 0.8279, 0.6768, 0.5499], ["Ga", 0.8315, 0.1664, 0.553], ["N", 0.178, 0.667, 0.5406], ["N", 0.3375, 0.0032, 0.5384], ["N", 0.1664, 0.1606, 0.5393], ["N", 0.3229, 0.4917, 0.5372], ["N", 0.5116, 0.8402, 0.538], ["N", 0.499, 0.3408, 0.54], ["N", 0.661, 0.6552, 0.5345], ["N", 0.8301, 0.997, 0.5414], ["N", 0.6675, 0.169, 0.5394], ["N", 0.8377, 0.509, 0.5391], ["N", 0.0048, 0.8342, 0.5387], ["N", 0.0009, 0.333, 0.5409], ["Ga", 0.1687, 0.6664, 0.5011], ["Ga", 0.3341, 0.0007, 0.5002], ["Ga", 0.1665, 0.1656, 0.5009], ["Ga", 0.3319, 0.4986, 0.4996], ["Ga", 0.5019, 0.8344, 0.5003], ["Ga", 0.4994, 0.3349, 0.5008], ["Ga", 0.6659, 0.6659, 0.4982], ["Ga", 0.8324, 0.9992, 0.5017], ["Ga", 0.6668, 0.1661, 0.5007], ["Ga", 0.8341, 0.502, 0.5005], ["Ga", 0.0008, 0.8341, 0.5004], ["Ga", 0.0006, 0.333, 0.5013], ["N", 0.0, 0.5, 0.4879], ["N", 0.1667, 0.8333, 0.4879], ["N", 0.0, 0.0, 0.4879], ["N", 0.1667, 0.3333, 0.4879], ["N", 0.3333, 0.6667, 0.4879], ["N", 0.3333, 0.1667, 0.4879], ["N", 0.5, 0.5, 0.4879], ["N", 0.6667, 0.8333, 0.4879], ["N", 0.5, 0.0, 0.4879], ["N", 0.6667, 0.3333, 0.4879], ["N", 0.8333, 0.6667, 0.4879], ["N", 0.8333, 0.1667, 0.4879], ["Ga", 0.0, 0.5, 0.4494], ["Ga", 0.1667, 0.8333, 0.4494], ["Ga", 0.0, 0.0, 0.4494], ["Ga", 0.1667, 0.3333, 0.4494], ["Ga", 0.3333, 0.6667, 0.4494], ["Ga", 0.3333, 0.1667, 0.4494], ["Ga", 0.5, 0.5, 0.4494], ["Ga", 0.6667, 0.8333, 0.4494], ["Ga", 0.5, 0.0, 0.4494], ["Ga", 0.6667, 0.3333, 0.4494], ["Ga", 0.8333, 0.6667, 0.4494], ["Ga", 0.8333, 0.1667, 0.4494], ["N", 0.1667, 0.6667, 0.4368], ["N", 0.3333, 1.0, 0.4368], ["N", 0.1667, 0.1667, 0.4368], ["N", 0.3333, 0.5, 0.4368], ["N", 0.5, 0.8333, 0.4368], ["N", 0.5, 0.3333, 0.4368], ["N", 0.6667, 0.6667, 0.4368], ["N", 0.8333, 1.0, 0.4368], ["N", 0.6667, 0.1667, 0.4368], ["N", 0.8333, 0.5, 0.4368], ["N", 0.0, 0.8333, 0.4368], ["N", 1.0, 0.3333, 0.4368], ["Ga", 0.1667, 0.6667, 0.3983], ["Ga", 0.3333, 1.0, 0.3983], ["Ga", 0.1667, 0.1667, 0.3983], ["Ga", 0.3333, 0.5, 0.3983], ["Ga", 0.5, 0.8333, 0.3983], ["Ga", 0.5, 0.3333, 0.3983], ["Ga", 0.6667, 0.6667, 0.3983], ["Ga", 0.8333, 1.0, 0.3983], ["Ga", 0.6667, 0.1667, 0.3983], ["Ga", 0.8333, 0.5, 0.3983], ["Ga", 0.0, 0.8333, 0.3983], ["Ga", 1.0, 0.3333, 0.3983], ["N", 0.0, 0.5, 0.3858], ["N", 0.1667, 0.8333, 0.3858], ["N", 0.0, 0.0, 0.3858], ["N", 0.1667, 0.3333, 0.3858], ["N", 0.3333, 0.6667, 0.3858], ["N", 0.3333, 0.1667, 0.3858], ["N", 0.5, 0.5, 0.3858], ["N", 0.6667, 0.8333, 0.3858], ["N", 0.5, 0.0, 0.3858], ["N", 0.6667, 0.3333, 0.3858], ["N", 0.8333, 0.6667, 0.3858], ["N", 0.8333, 0.1667, 0.3858], ["Ga", 0.0, 0.5, 0.3473], ["Ga", 0.1667, 0.8333, 0.3473], ["Ga", 0.0, 0.0, 0.3473], ["Ga", 0.1667, 0.3333, 0.3473], ["Ga", 0.3333, 0.6667, 0.3473], ["Ga", 0.3333, 0.1667, 0.3473], ["Ga", 0.5, 0.5, 0.3473], ["Ga", 0.6667, 0.8333, 0.3473], ["Ga", 0.5, 0.0, 0.3473], ["Ga", 0.6667, 0.3333, 0.3473], ["Ga", 0.8333, 0.6667, 0.3473], ["Ga", 0.8333, 0.1667, 0.3473], ["N", 0.1667, 0.6667, 0.3347], ["N", 0.3333, 1.0, 0.3347], ["N", 0.1667, 0.1667, 0.3347], ["N", 0.3333, 0.5, 0.3347], ["N", 0.5, 0.8333, 0.3347], ["N", 0.5, 0.3333, 0.3347], ["N", 0.6667, 0.6667, 0.3347], ["N", 0.8333, 1.0, 0.3347], ["N", 0.6667, 0.1667, 0.3347], ["N", 0.8333, 0.5, 0.3347], ["N", 0.0, 0.8333, 0.3347], ["N", 1.0, 0.3333, 0.3347], ["H", 0.3333, 1.0, 0.3147], ["H", 0.1667, 0.1667, 0.3147], ["H", 0.3333, 0.5, 0.3147], ["H", 0.5, 0.8333, 0.3147], ["H", 0.6667, 0.6667, 0.3147], ["H", 0.6667, 0.1667, 0.3147], ["H", 0.8333, 0.5, 0.3147], ["H", 0.0, 0.8333, 0.3147], ["H", 1.0, 0.3333, 0.3147], ["Ga", 0.9981, 0.4982, 0.0003], ["Ga", 0.1667, 0.8349, 0.999], ["Ga", 0.001, 0.9997, 0.9994], ["Ga", 0.1695, 0.3381, 0.001], ["Ga", 0.3311, 0.6686, 0.9994], ["Ga", 0.3381, 0.1734, 0.0005], ["Ga", 0.5068, 0.5104, 0.9958], ["Ga", 0.6653, 0.8323, 0.0074], ["Ga", 0.5002, 0.0056, 0.9979], ["Ga", 0.6653, 0.3365, 0.9981], ["Ga", 0.841, 0.6678, 0.0008], ["Ga", 0.8334, 0.1693, 0.0006], ["N", 0.1648, 0.6672, 0.0126], ["N", 0.3338, 0.0025, 0.012], ["N", 0.166, 0.1678, 0.0121], ["N", 0.337, 0.5051, 0.0116], ["N", 0.4992, 0.8363, 0.0122], ["N", 0.5009, 0.3432, 0.012], ["N", 0.6736, 0.6693, 0.0129], ["N", 0.8343, 0.0008, 0.0127], ["N", 0.6659, 0.166, 0.0122], ["N", 0.8334, 0.4995, 0.0131], ["N", 0.0041, 0.8386, 0.0128], ["N", 0.0009, 0.3342, 0.0131], ["Ga", 0.166, 0.6666, 0.0508], ["Ga", 0.3333, 0.0002, 0.0505], ["Ga", 0.167, 0.1668, 0.0508], ["Ga", 0.3349, 0.5009, 0.0503], ["Ga", 0.4976, 0.834, 0.0514], ["Ga", 0.5008, 0.3354, 0.0502], ["Ga", 0.6671, 0.6641, 0.0516], ["Ga", 0.8356, 0.002, 0.0518], ["Ga", 0.666, 0.1667, 0.0504], ["Ga", 0.833, 0.499, 0.051], ["Ga", 0.0011, 0.8342, 0.051], ["Ga", 0.0005, 0.3341, 0.0512], ["N", 0.0, 0.5, 0.0636], ["N", 0.1667, 0.8333, 0.0636], ["N", 0.0, 0.0, 0.0636], ["N", 0.1667, 0.3333, 0.0636], ["N", 0.3333, 0.6667, 0.0636], ["N", 0.3333, 0.1667, 0.0636], ["N", 0.5, 0.5, 0.0636], ["N", 0.6667, 0.8333, 0.0636], ["N", 0.5, 0.0, 0.0636], ["N", 0.6667, 0.3333, 0.0636], ["N", 0.8333, 0.6667, 0.0636], ["N", 0.8333, 0.1667, 0.0636], ["Ga", 0.0, 0.5, 0.1021], ["Ga", 0.1667, 0.8333, 0.1021], ["Ga", 0.0, 0.0, 0.1021], ["Ga", 0.1667, 0.3333, 0.1021], ["Ga", 0.3333, 0.6667, 0.1021], ["Ga", 0.3333, 0.1667, 0.1021], ["Ga", 0.5, 0.5, 0.1021], ["Ga", 0.6667, 0.8333, 0.1021], ["Ga", 0.5, 0.0, 0.1021], ["Ga", 0.6667, 0.3333, 0.1021], ["Ga", 0.8333, 0.6667, 0.1021], ["Ga", 0.8333, 0.1667, 0.1021], ["N", 0.1667, 0.6667, 0.1147], ["N", 0.3333, 1.0, 0.1147], ["N", 0.1667, 0.1667, 0.1147], ["N", 0.3333, 0.5, 0.1147], ["N", 0.5, 0.8333, 0.1147], ["N", 0.5, 0.3333, 0.1147], ["N", 0.6667, 0.6667, 0.1147], ["N", 0.8333, 1.0, 0.1147], ["N", 0.6667, 0.1667, 0.1147], ["N", 0.8333, 0.5, 0.1147], ["N", 0.0, 0.8333, 0.1147], ["N", 1.0, 0.3333, 0.1147], ["Ga", 0.1667, 0.6667, 0.1531], ["Ga", 0.3333, 1.0, 0.1531], ["Ga", 0.1667, 0.1667, 0.1531], ["Ga", 0.3333, 0.5, 0.1531], ["Ga", 0.5, 0.8333, 0.1531], ["Ga", 0.5, 0.3333, 0.1531], ["Ga", 0.6667, 0.6667, 0.1531], ["Ga", 0.8333, 1.0, 0.1531], ["Ga", 0.6667, 0.1667, 0.1531], ["Ga", 0.8333, 0.5, 0.1531], ["Ga", 0.0, 0.8333, 0.1531], ["Ga", 1.0, 0.3333, 0.1531], ["N", 0.0, 0.5, 0.1657], ["N", 0.1667, 0.8333, 0.1657], ["N", 0.0, 0.0, 0.1657], ["N", 0.1667, 0.3333, 0.1657], ["N", 0.3333, 0.6667, 0.1657], ["N", 0.3333, 0.1667, 0.1657], ["N", 0.5, 0.5, 0.1657], ["N", 0.6667, 0.8333, 0.1657], ["N", 0.5, 0.0, 0.1657], ["N", 0.6667, 0.3333, 0.1657], ["N", 0.8333, 0.6667, 0.1657], ["N", 0.8333, 0.1667, 0.1657], ["Ga", 0.0, 0.5, 0.2042], ["Ga", 0.1667, 0.8333, 0.2042], ["Ga", 0.0, 0.0, 0.2042], ["Ga", 0.1667, 0.3333, 0.2042], ["Ga", 0.3333, 0.6667, 0.2042], ["Ga", 0.3333, 0.1667, 0.2042], ["Ga", 0.5, 0.5, 0.2042], ["Ga", 0.6667, 0.8333, 0.2042], ["Ga", 0.5, 0.0, 0.2042], ["Ga", 0.6667, 0.3333, 0.2042], ["Ga", 0.8333, 0.6667, 0.2042], ["Ga", 0.8333, 0.1667, 0.2042], ["N", 0.1667, 0.6667, 0.2168], ["N", 0.3333, 1.0, 0.2168], ["N", 0.1667, 0.1667, 0.2168], ["N", 0.3333, 0.5, 0.2168], ["N", 0.5, 0.8333, 0.2168], ["N", 0.5, 0.3333, 0.2168], ["N", 0.6667, 0.6667, 0.2168], ["N", 0.8333, 1.0, 0.2168], ["N", 0.6667, 0.1667, 0.2168], ["N", 0.8333, 0.5, 0.2168], ["N", 0.0, 0.8333, 0.2168], ["N", 1.0, 0.3333, 0.2168], ["H", 0.3333, 1.0, 0.2368], ["H", 0.1667, 0.1667, 0.2368], ["H", 0.3333, 0.5, 0.2368], ["H", 0.5, 0.8333, 0.2368], ["H", 0.6667, 0.6667, 0.2368], ["H", 0.6667, 0.1667, 0.2368], ["H", 0.8333, 0.5, 0.2368], ["H", 0.0, 0.8333, 0.2368], ["H", 1.0, 0.3333, 0.2368], ["O", 0.4262, 0.8003, 0.915], ["O", 0.4807, 0.2725, 0.9077], ["Nb", 0.8783, 0.3511, 0.6104], ["O", 0.4455, 0.7954, 0.8566], ["Nb", 0.3791, 0.4915, 0.7051], ["O", 0.6879, 0.4682, 0.737], ["O", 0.4724, 0.98, 0.9619], ["O", 0.3651, 0.1694, 0.5894], ["O", 0.7313, 0.3387, 0.6334], ["O", 0.4623, 0.9277, 0.7518], ["O", 0.9655, 0.8781, 0.8908], ["Nb", 0.7461, 0.7754, 0.6679], ["O", 0.3845, 0.8496, 0.7981], ["O", 0.6534, 0.1874, 0.7647], ["Nb", 0.328, 0.8336, 0.9409], ["Nb", 0.291, 0.339, 0.8324], ["O", 0.0313, 0.028, 0.5893], ["Nb", 0.0199, 0.1764, 0.9466], ["O", 0.4906, 0.6581, 0.575], ["Ba", 0.4873, 0.4151, 0.7751], ["O", 0.9719, 0.507, 0.5881], ["O", 0.2372, 0.2696, 0.798], ["Ba", 0.7499, 0.7536, 0.7386], ["O", 0.5759, 0.6105, 0.7008], ["O", 0.2743, 0.56, 0.7956], ["O", 0.2317, 0.6343, 0.7468], ["Ba", 0.131, 0.067, 0.6781], ["O", 0.1996, 0.9971, 0.6284], ["O", 0.0142, 0.3847, 0.6325], ["Ba", 0.726, 0.2356, 0.9297], ["O", 0.479, 0.0921, 0.6314], ["Ba", 0.0985, 0.3685, 0.7667], ["Nb", 0.9932, 0.8146, 0.8593], ["Ba", 0.6227, 0.4004, 0.6792], ["O", 0.1504, 0.684, 0.9217], ["O", 0.8874, 0.3892, 0.716], ["Ba", 0.2103, 0.0016, 0.805], ["O", 0.5765, 0.7346, 0.6512], ["Nb", 0.9893, 0.6264, 0.943], ["O", 0.8488, 0.8899, 0.6966], ["Nb", 0.3296, 0.1563, 0.9286], ["O", 0.4857, 0.3678, 0.631], ["Nb", 0.5463, 0.265, 0.6147], ["O", 0.7687, 0.639, 0.7855], ["O", 0.9867, 0.4862, 0.9634], ["Ba", 0.2976, 0.5135, 0.6373], ["O", 0.5304, 0.7053, 0.7676], ["O", 0.7912, 0.7705, 0.5779], ["O", 0.8905, 0.4425, 0.7693], ["Nb", 0.3672, 0.7103, 0.7729], ["Ba", 0.4214, 0.0471, 0.8677], ["Ba", 0.199, 0.6384, 0.8391], ["O", 0.8783, 0.6813, 0.9653], ["O", 0.1562, 0.2186, 0.6383], ["Ba", 0.6849, 0.7728, 0.8194], ["O", 0.534, 0.5801, 0.9627], ["O", 0.0672, 0.7156, 0.8009], ["O", 0.585, 0.2043, 0.7154], ["Nb", 0.4261, 0.0561, 0.7331], ["O", 0.3239, 0.6913, 0.9638], ["O", 0.5735, 0.679, 0.8998], ["Ba", 0.1195, 0.6661, 0.7078], ["O", 0.8561, 0.9003, 0.6417], ["O", 0.9736, 0.9218, 0.8329], ["O", 0.8301, 0.1861, 0.5904], ["Nb", 0.9274, 0.6295, 0.777], ["O", 0.501, 0.1196, 0.8149], ["Ba", 0.6543, 0.8973, 0.6131], ["O", 0.8027, 0.6448, 0.6615], ["O", 0.2183, 0.3194, 0.5873], ["O", 0.3019, 0.7788, 0.63], ["Nb", 0.7492, 0.343, 0.7398], ["Ba", 0.3442, 0.5314, 0.9299], ["O", 0.9477, 0.1967, 0.9158], ["O", 0.655, 0.3211, 0.964], ["O", 0.1573, 0.813, 0.9628], ["Ba", 0.9803, 0.1115, 0.8713], ["O", 0.8606, 0.1628, 0.9649], ["Ba", 0.9445, 0.7601, 0.6151], ["O", 0.286, 0.9641, 0.7089], ["O", 0.1757, 0.8395, 0.5864], ["O", 0.6916, 0.0072, 0.802], ["O", 0.3627, 0.1299, 0.7577], ["O", 0.3384, 0.1796, 0.9643], ["Nb", 0.5744, 0.8439, 0.883], ["O", 0.983, 0.7304, 0.7463], ["O", 0.1828, 0.1872, 0.92], ["O", 0.6705, 0.3404, 0.5855], ["Nb", 0.5563, 0.0367, 0.7905], ["O", 0.3185, 0.4227, 0.7389], ["O", 0.1596, 0.3355, 0.9639], ["Nb", 0.3217, 0.9263, 0.6123], ["O", 0.1603, 0.3761, 0.8475], ["O", 0.1783, 0.8543, 0.8532], ["Ba", 0.7606, 0.7735, 0.9374], ["O", 0.8604, 0.6311, 0.8531], ["O", 0.2751, 0.5578, 0.6885], ["Ba", 0.6471, 0.5097, 0.8817], ["O", 0.3074, 0.9843, 0.9183], ["O", 0.8523, 0.5514, 0.9176], ["O", 0.6269, 0.0298, 0.8907], ["O", 0.2791, 0.1859, 0.8492], ["O", 0.3493, 0.3381, 0.6859], ["O", 0.734, 0.8838, 0.864], ["Nb", 0.1883, 0.1579, 0.6079], ["O", 0.9857, 0.0037, 0.9621], ["O", 0.4773, 0.4841, 0.8304], ["O", 0.4694, 0.9595, 0.5868]]}, "structure_after_r2scan": {"lattice_angstrom": [[9.567, 5.524, 0.0], [-9.567, 5.524, 0.0], [0.0, 0.0, 50.875]], "sites_fractional": [["Ga", 0.0012, 0.5038, 0.5519], ["Ga", 0.1719, 0.8334, 0.5505], ["Ga", 0.9956, 0.9936, 0.5529], ["Ga", 0.1679, 0.3266, 0.5525], ["Ga", 0.353, 0.6668, 0.551], ["Ga", 0.3376, 0.1676, 0.5514], ["Ga", 0.4934, 0.5116, 0.5506], ["Ga", 0.6619, 0.8064, 0.5525], ["Ga", 0.5007, 0.9978, 0.5519], ["Ga", 0.6684, 0.3388, 0.5495], ["Ga", 0.8254, 0.6749, 0.55], ["Ga", 0.8308, 0.1649, 0.5527], ["N", 0.1762, 0.6654, 0.5404], ["N", 0.3374, 0.0024, 0.5387], ["N", 0.1656, 0.1598, 0.5394], ["N", 0.3224, 0.4905, 0.5372], ["N", 0.5086, 0.8385, 0.5383], ["N", 0.4982, 0.3399, 0.54], ["N", 0.6592, 0.6546, 0.5345], ["N", 0.828, 0.9944, 0.5412], ["N", 0.6666, 0.1678, 0.5393], ["N", 0.8365, 0.5083, 0.539], ["N", 0.0035, 0.8331, 0.5389], ["N", 0.0002, 0.3321, 0.5408], ["Ga", 0.1685, 0.6661, 0.5011], ["Ga", 0.3344, 0.0007, 0.5004], ["Ga", 0.1665, 0.1657, 0.501], ["Ga", 0.3318, 0.4986, 0.4997], ["Ga", 0.5017, 0.8345, 0.5004], ["Ga", 0.4993, 0.3351, 0.5008], ["Ga", 0.6657, 0.6657, 0.4982], ["Ga", 0.8321, 0.9988, 0.5017], ["Ga", 0.6665, 0.1658, 0.5007], ["Ga", 0.834, 0.502, 0.5005], ["Ga", 0.0006, 0.8339, 0.5006], ["Ga", 0.0006, 0.3331, 0.5014], ["N", 0.0, 0.5, 0.4879], ["N", 0.1667, 0.8333, 0.4879], ["N", 0.0, 0.0, 0.4879], ["N", 0.1667, 0.3333, 0.4879], ["N", 0.3333, 0.6667, 0.4879], ["N", 0.3333, 0.1667, 0.4879], ["N", 0.5, 0.5, 0.4879], ["N", 0.6667, 0.8333, 0.4879], ["N", 0.5, 0.0, 0.4879], ["N", 0.6667, 0.3333, 0.4879], ["N", 0.8333, 0.6667, 0.4879], ["N", 0.8333, 0.1667, 0.4879], ["Ga", 0.0, 0.5, 0.4494], ["Ga", 0.1667, 0.8333, 0.4494], ["Ga", 0.0, 0.0, 0.4494], ["Ga", 0.1667, 0.3333, 0.4494], ["Ga", 0.3333, 0.6667, 0.4494], ["Ga", 0.3333, 0.1667, 0.4494], ["Ga", 0.5, 0.5, 0.4494], ["Ga", 0.6667, 0.8333, 0.4494], ["Ga", 0.5, 0.0, 0.4494], ["Ga", 0.6667, 0.3333, 0.4494], ["Ga", 0.8333, 0.6667, 0.4494], ["Ga", 0.8333, 0.1667, 0.4494], ["N", 0.1667, 0.6667, 0.4368], ["N", 0.3333, 1.0, 0.4368], ["N", 0.1667, 0.1667, 0.4368], ["N", 0.3333, 0.5, 0.4368], ["N", 0.5, 0.8333, 0.4368], ["N", 0.5, 0.3333, 0.4368], ["N", 0.6667, 0.6667, 0.4368], ["N", 0.8333, 1.0, 0.4368], ["N", 0.6667, 0.1667, 0.4368], ["N", 0.8333, 0.5, 0.4368], ["N", 0.0, 0.8333, 0.4368], ["N", 1.0, 0.3333, 0.4368], ["Ga", 0.1667, 0.6667, 0.3983], ["Ga", 0.3333, 1.0, 0.3983], ["Ga", 0.1667, 0.1667, 0.3983], ["Ga", 0.3333, 0.5, 0.3983], ["Ga", 0.5, 0.8333, 0.3983], ["Ga", 0.5, 0.3333, 0.3983], ["Ga", 0.6667, 0.6667, 0.3983], ["Ga", 0.8333, 1.0, 0.3983], ["Ga", 0.6667, 0.1667, 0.3983], ["Ga", 0.8333, 0.5, 0.3983], ["Ga", 0.0, 0.8333, 0.3983], ["Ga", 1.0, 0.3333, 0.3983], ["N", 0.0, 0.5, 0.3858], ["N", 0.1667, 0.8333, 0.3858], ["N", 0.0, 0.0, 0.3858], ["N", 0.1667, 0.3333, 0.3858], ["N", 0.3333, 0.6667, 0.3858], ["N", 0.3333, 0.1667, 0.3858], ["N", 0.5, 0.5, 0.3858], ["N", 0.6667, 0.8333, 0.3858], ["N", 0.5, 0.0, 0.3858], ["N", 0.6667, 0.3333, 0.3858], ["N", 0.8333, 0.6667, 0.3858], ["N", 0.8333, 0.1667, 0.3858], ["Ga", 0.0, 0.5, 0.3473], ["Ga", 0.1667, 0.8333, 0.3473], ["Ga", 0.0, 0.0, 0.3473], ["Ga", 0.1667, 0.3333, 0.3473], ["Ga", 0.3333, 0.6667, 0.3473], ["Ga", 0.3333, 0.1667, 0.3473], ["Ga", 0.5, 0.5, 0.3473], ["Ga", 0.6667, 0.8333, 0.3473], ["Ga", 0.5, 0.0, 0.3473], ["Ga", 0.6667, 0.3333, 0.3473], ["Ga", 0.8333, 0.6667, 0.3473], ["Ga", 0.8333, 0.1667, 0.3473], ["N", 0.1667, 0.6667, 0.3347], ["N", 0.3333, 1.0, 0.3347], ["N", 0.1667, 0.1667, 0.3347], ["N", 0.3333, 0.5, 0.3347], ["N", 0.5, 0.8333, 0.3347], ["N", 0.5, 0.3333, 0.3347], ["N", 0.6667, 0.6667, 0.3347], ["N", 0.8333, 1.0, 0.3347], ["N", 0.6667, 0.1667, 0.3347], ["N", 0.8333, 0.5, 0.3347], ["N", 0.0, 0.8333, 0.3347], ["N", 1.0, 0.3333, 0.3347], ["H", 0.3333, 1.0, 0.3147], ["H", 0.1667, 0.1667, 0.3147], ["H", 0.3333, 0.5, 0.3147], ["H", 0.5, 0.8333, 0.3147], ["H", 0.6667, 0.6667, 0.3147], ["H", 0.6667, 0.1667, 0.3147], ["H", 0.8333, 0.5, 0.3147], ["H", 0.0, 0.8333, 0.3147], ["H", 1.0, 0.3333, 0.3147], ["Ga", 0.9962, 0.4966, 0.0002], ["Ga", 0.1654, 0.8332, 0.9995], ["Ga", 0.9991, 0.9974, 0.9995], ["Ga", 0.1653, 0.3343, 0.0005], ["Ga", 0.3306, 0.6673, 0.0002], ["Ga", 0.3368, 0.1716, 0.0005], ["Ga", 0.5047, 0.5074, 0.9962], ["Ga", 0.6647, 0.8311, 0.0069], ["Ga", 0.4986, 0.0031, 0.9989], ["Ga", 0.6658, 0.3357, 0.9974], ["Ga", 0.8398, 0.6664, 0.0013], ["Ga", 0.8322, 0.1676, 0.0007], ["N", 0.1636, 0.6657, 0.0128], ["N", 0.3324, 0.0011, 0.0123], ["N", 0.1648, 0.166, 0.0121], ["N", 0.334, 0.5015, 0.0116], ["N", 0.4988, 0.8348, 0.0127], ["N", 0.501, 0.3407, 0.0119], ["N", 0.6718, 0.6676, 0.013], ["N", 0.8336, 0.9994, 0.013], ["N", 0.665, 0.1653, 0.0122], ["N", 0.8325, 0.498, 0.0133], ["N", 0.0033, 0.8375, 0.0132], ["N", 0.999, 0.3331, 0.0131], ["Ga", 0.1655, 0.6663, 0.0508], ["Ga", 0.3329, 0.0001, 0.0506], ["Ga", 0.1668, 0.1666, 0.0506], ["Ga", 0.3341, 0.5, 0.0502], ["Ga", 0.498, 0.834, 0.0515], ["Ga", 0.5011, 0.3352, 0.05], ["Ga", 0.667, 0.6641, 0.0515], ["Ga", 0.8353, 0.0017, 0.0517], ["Ga", 0.666, 0.1671, 0.0504], ["Ga", 0.8328, 0.4987, 0.0509], ["Ga", 0.001, 0.8342, 0.0511], ["Ga", 0.0003, 0.3341, 0.0511], ["N", 0.0, 0.5, 0.0636], ["N", 0.1667, 0.8333, 0.0636], ["N", 0.0, 0.0, 0.0636], ["N", 0.1667, 0.3333, 0.0636], ["N", 0.3333, 0.6667, 0.0636], ["N", 0.3333, 0.1667, 0.0636], ["N", 0.5, 0.5, 0.0636], ["N", 0.6667, 0.8333, 0.0636], ["N", 0.5, 0.0, 0.0636], ["N", 0.6667, 0.3333, 0.0636], ["N", 0.8333, 0.6667, 0.0636], ["N", 0.8333, 0.1667, 0.0636], ["Ga", 0.0, 0.5, 0.1021], ["Ga", 0.1667, 0.8333, 0.1021], ["Ga", 0.0, 0.0, 0.1021], ["Ga", 0.1667, 0.3333, 0.1021], ["Ga", 0.3333, 0.6667, 0.1021], ["Ga", 0.3333, 0.1667, 0.1021], ["Ga", 0.5, 0.5, 0.1021], ["Ga", 0.6667, 0.8333, 0.1021], ["Ga", 0.5, 0.0, 0.1021], ["Ga", 0.6667, 0.3333, 0.1021], ["Ga", 0.8333, 0.6667, 0.1021], ["Ga", 0.8333, 0.1667, 0.1021], ["N", 0.1667, 0.6667, 0.1147], ["N", 0.3333, 1.0, 0.1147], ["N", 0.1667, 0.1667, 0.1147], ["N", 0.3333, 0.5, 0.1147], ["N", 0.5, 0.8333, 0.1147], ["N", 0.5, 0.3333, 0.1147], ["N", 0.6667, 0.6667, 0.1147], ["N", 0.8333, 1.0, 0.1147], ["N", 0.6667, 0.1667, 0.1147], ["N", 0.8333, 0.5, 0.1147], ["N", 0.0, 0.8333, 0.1147], ["N", 1.0, 0.3333, 0.1147], ["Ga", 0.1667, 0.6667, 0.1531], ["Ga", 0.3333, 1.0, 0.1531], ["Ga", 0.1667, 0.1667, 0.1531], ["Ga", 0.3333, 0.5, 0.1531], ["Ga", 0.5, 0.8333, 0.1531], ["Ga", 0.5, 0.3333, 0.1531], ["Ga", 0.6667, 0.6667, 0.1531], ["Ga", 0.8333, 1.0, 0.1531], ["Ga", 0.6667, 0.1667, 0.1531], ["Ga", 0.8333, 0.5, 0.1531], ["Ga", 0.0, 0.8333, 0.1531], ["Ga", 1.0, 0.3333, 0.1531], ["N", 0.0, 0.5, 0.1657], ["N", 0.1667, 0.8333, 0.1657], ["N", 0.0, 0.0, 0.1657], ["N", 0.1667, 0.3333, 0.1657], ["N", 0.3333, 0.6667, 0.1657], ["N", 0.3333, 0.1667, 0.1657], ["N", 0.5, 0.5, 0.1657], ["N", 0.6667, 0.8333, 0.1657], ["N", 0.5, 0.0, 0.1657], ["N", 0.6667, 0.3333, 0.1657], ["N", 0.8333, 0.6667, 0.1657], ["N", 0.8333, 0.1667, 0.1657], ["Ga", 0.0, 0.5, 0.2042], ["Ga", 0.1667, 0.8333, 0.2042], ["Ga", 0.0, 0.0, 0.2042], ["Ga", 0.1667, 0.3333, 0.2042], ["Ga", 0.3333, 0.6667, 0.2042], ["Ga", 0.3333, 0.1667, 0.2042], ["Ga", 0.5, 0.5, 0.2042], ["Ga", 0.6667, 0.8333, 0.2042], ["Ga", 0.5, 0.0, 0.2042], ["Ga", 0.6667, 0.3333, 0.2042], ["Ga", 0.8333, 0.6667, 0.2042], ["Ga", 0.8333, 0.1667, 0.2042], ["N", 0.1667, 0.6667, 0.2168], ["N", 0.3333, 1.0, 0.2168], ["N", 0.1667, 0.1667, 0.2168], ["N", 0.3333, 0.5, 0.2168], ["N", 0.5, 0.8333, 0.2168], ["N", 0.5, 0.3333, 0.2168], ["N", 0.6667, 0.6667, 0.2168], ["N", 0.8333, 1.0, 0.2168], ["N", 0.6667, 0.1667, 0.2168], ["N", 0.8333, 0.5, 0.2168], ["N", 0.0, 0.8333, 0.2168], ["N", 1.0, 0.3333, 0.2168], ["H", 0.3333, 1.0, 0.2368], ["H", 0.1667, 0.1667, 0.2368], ["H", 0.3333, 0.5, 0.2368], ["H", 0.5, 0.8333, 0.2368], ["H", 0.6667, 0.6667, 0.2368], ["H", 0.6667, 0.1667, 0.2368], ["H", 0.8333, 0.5, 0.2368], ["H", 0.0, 0.8333, 0.2368], ["H", 1.0, 0.3333, 0.2368], ["O", 0.4468, 0.8237, 0.9165], ["O", 0.4741, 0.2671, 0.9078], ["Nb", 0.8773, 0.3449, 0.6099], ["O", 0.4009, 0.7689, 0.8601], ["Nb", 0.3805, 0.4425, 0.7044], ["O", 0.6814, 0.4305, 0.7365], ["O", 0.4744, 0.9836, 0.963], ["O", 0.3609, 0.1697, 0.5893], ["O", 0.726, 0.3184, 0.6325], ["O", 0.4539, 0.9075, 0.7528], ["O", 0.9457, 0.8829, 0.8884], ["Nb", 0.7401, 0.7417, 0.667], ["O", 0.3718, 0.8355, 0.799], ["O", 0.6476, 0.1694, 0.7661], ["Nb", 0.3298, 0.8331, 0.9415], ["Nb", 0.2746, 0.3115, 0.8326], ["O", 0.0182, 0.0224, 0.5894], ["Nb", 0.0075, 0.1624, 0.9458], ["O", 0.4883, 0.6561, 0.5754], ["Ba", 0.4935, 0.3445, 0.7792], ["O", 0.9701, 0.5046, 0.588], ["O", 0.2321, 0.2443, 0.7977], ["Ba", 0.7191, 0.6983, 0.7374], ["O", 0.5718, 0.5671, 0.6958], ["O", 0.277, 0.5494, 0.7964], ["O", 0.2332, 0.6118, 0.7466], ["Ba", 0.1234, 0.0328, 0.6762], ["O", 0.1903, 0.9872, 0.6269], ["O", 0.0133, 0.3804, 0.632], ["Ba", 0.6904, 0.1881, 0.9313], ["O", 0.4648, 0.0953, 0.6331], ["Ba", 0.1198, 0.3539, 0.7662], ["Nb", 0.9706, 0.8083, 0.8581], ["Ba", 0.63, 0.3638, 0.6786], ["O", 0.1622, 0.6806, 0.9233], ["O", 0.8733, 0.3566, 0.7118], ["Ba", 0.1916, 0.972, 0.8041], ["O", 0.5796, 0.7202, 0.6492], ["Nb", 0.9943, 0.6334, 0.9438], ["O", 0.8286, 0.8475, 0.6968], ["Nb", 0.324, 0.1547, 0.9289], ["O", 0.4966, 0.3774, 0.6301], ["Nb", 0.542, 0.2634, 0.6139], ["O", 0.7592, 0.5942, 0.784], ["O", 0.9861, 0.4882, 0.9636], ["Ba", 0.3078, 0.5102, 0.635], ["O", 0.5364, 0.7125, 0.7692], ["O", 0.7857, 0.7617, 0.5787], ["O", 0.8968, 0.4132, 0.7657], ["Nb", 0.3649, 0.6993, 0.7733], ["Ba", 0.3983, 0.0202, 0.8684], ["Ba", 0.1704, 0.6123, 0.8376], ["O", 0.8803, 0.6813, 0.9663], ["O", 0.1587, 0.2106, 0.6385], ["Ba", 0.6733, 0.7369, 0.8153], ["O", 0.5281, 0.5731, 0.963], ["O", 0.0589, 0.687, 0.7974], ["O", 0.5759, 0.1647, 0.7154], ["Nb", 0.409, 0.0207, 0.7317], ["O", 0.3292, 0.6951, 0.9649], ["O", 0.5425, 0.6552, 0.9011], ["Ba", 0.1143, 0.6245, 0.7065], ["O", 0.8635, 0.8786, 0.6429], ["O", 0.9539, 0.9107, 0.8305], ["O", 0.8318, 0.181, 0.5899], ["Nb", 0.9214, 0.5959, 0.7733], ["O", 0.4829, 0.1142, 0.813], ["Ba", 0.6834, 0.8978, 0.6132], ["O", 0.8022, 0.6162, 0.6596], ["O", 0.213, 0.3156, 0.5877], ["O", 0.3008, 0.7786, 0.6312], ["Nb", 0.744, 0.3069, 0.7378], ["Ba", 0.3292, 0.5205, 0.9316], ["O", 0.9234, 0.1653, 0.9152], ["O", 0.6663, 0.326, 0.9631], ["O", 0.1584, 0.816, 0.9632], ["Ba", 0.9042, 0.0822, 0.8664], ["O", 0.852, 0.1541, 0.9652], ["Ba", 0.9442, 0.7404, 0.6143], ["O", 0.2716, 0.9196, 0.7076], ["O", 0.1808, 0.835, 0.5863], ["O", 0.6751, 0.998, 0.8078], ["O", 0.3422, 0.0935, 0.756], ["O", 0.3429, 0.1816, 0.9644], ["Nb", 0.5502, 0.8142, 0.8816], ["O", 0.9698, 0.6978, 0.7429], ["O", 0.1784, 0.1885, 0.922], ["O", 0.6704, 0.3412, 0.5852], ["Nb", 0.5439, 0.0205, 0.792], ["O", 0.3539, 0.416, 0.7403], ["O", 0.1442, 0.3239, 0.964], ["Nb", 0.3241, 0.925, 0.6128], ["O", 0.1395, 0.3474, 0.846], ["O", 0.1517, 0.8352, 0.852], ["Ba", 0.7557, 0.7514, 0.9347], ["O", 0.8368, 0.6249, 0.852], ["O", 0.2667, 0.4983, 0.6882], ["Ba", 0.6151, 0.4973, 0.8778], ["O", 0.3039, 0.9814, 0.9194], ["O", 0.868, 0.5886, 0.9172], ["O", 0.6402, 0.0113, 0.8841], ["O", 0.268, 0.1619, 0.8493], ["O", 0.3483, 0.276, 0.69], ["O", 0.6895, 0.8147, 0.8607], ["Nb", 0.1804, 0.1487, 0.6075], ["O", 0.9771, 0.9944, 0.9624], ["O", 0.4629, 0.4551, 0.8323], ["O", 0.4778, 0.9685, 0.588]]}, "definitions": "The barrier for holes is the channel's valence edge less the insulator's, and that for electrons is the insulator's conduction edge less the channel's. By our own rule, the glass's valence edge passes over one filled level for every 20 anions, which in oxides usually puts it 0.2 to 0.7 eV under the highest, and with nitrogen can put it further. Its conduction edge passes over up to as many empty levels that are spread over fewer than ten atoms.", "run_times": ["r²SCAN and HSE06 on the channel's crystal (4 atoms): 11 s on 16 vCPUs (Intel Xeon).", "melt, quench and vibrations of the glass with PET-MAD, 6 runs (99 atoms): 798 to 854 s each on 4 vCPUs (Intel Xeon).", "r²SCAN relaxation of the glass in the DFT code, 6 runs (99 atoms): 223 to 565 s each on 16 vCPUs (AMD EPYC, Intel Xeon).", "levels of the glass in the DFT code, once with HSE06 and twice with dielectric-dependent PBE0, 6 runs (99 atoms): 381 to 558 s each on 16 vCPUs (AMD EPYC, Intel Xeon).", "melt and quench of the insulator on the channel with PET-MAD, 10 runs (276 atoms): 1,013 to 7,109 s each on 16 vCPUs (AMD EPYC).", "r²SCAN relaxation of the stack in the DFT code, 10 runs (366 atoms): 547 to 914 s each on 16 vCPUs (AMD EPYC)."]}